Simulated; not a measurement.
{"title": "GaCH₃(g) + H* → GaH(CH₃)*, at a surface Ge atom on H-covered Ge(001)-2×1", "sort": "insertion in a surface bond", "process": "epitaxy on Ge from the vapour, or its doping, pretreatment or contamination", "equation": "GaCH₃(g) + H* → GaH(CH₃)*", "surface": "H-covered Ge(001)-2×1: rows of dimers, eight to a cell. Each dangling bond bears H. The site is a surface Ge atom. In the equation, * marks a group on the surface.", "molecules": ["monomethylgallium"], "series": [{"series": "insertion in a surface bond, as the reaction changes (crystal: Ge; face: (001)-2×1; cover of the other sites: H; at a surface Ge atom)", "what_changes": "the reaction", "here": "GaCH₃(g) + H* → GaH(CH₃)*"}, {"series": "insertion in a surface bond, as the crystal changes (reaction: GaCH₃(g) + H* → GaH(CH₃)*; face: (001)-2×1; cover of the other sites: H)", "what_changes": "the crystal", "here": "Ge, at a surface Ge atom"}, {"series": "insertion in a surface bond, as the face changes (reaction: GaCH₃(g) + H* → GaH(CH₃)*; crystal: Ge; cover of the other sites: H; at a surface Ge atom)", "what_changes": "the face", "here": "(001)-2×1"}, {"series": "insertion in a surface bond, as the site's atoms change (reaction: GaCH₃(g) + H* → GaH(CH₃)*; crystal: Ge; face: (001)-2×1; cover of the other sites: H)", "what_changes": "the site's atoms", "here": "at a surface Ge atom"}], "method": {"slab": "The slab has 7 atomic layers, and was built at the bulk's r²SCAN+rVV10 lattice constants. Its lowest two layers are held, as is the underside's ending of H. The top's reconstruction and cover were chosen, and weren't tested against others. For this record DFT relaxed all but the 64 held atoms of the slab's 160 (Ge₁₁₂H₄₈), in a periodic cell of 16.00 by 16.00 Å at 90° (2.56 nm²) that is 27.5 Å high.", "dft": "Plane-wave PAW DFT in our DFT code, with a cutoff of 510 eV (around which the plane waves fade out), the single k-point (0.25, 0.25), Gaussian smearing of 0.02 eV and a dipole correction. Each gas is one molecule in a box, at the same cutoff. Structures were converged on r²SCAN+rVV10's own forces, to 0.03 eV/Å unless a doubt says otherwise, by our optimiser, in which a learned potential only chooses the next point. Each energy is then a single point with a search for lower electronic states, magnetic ones included. The values in HSE06-D3(BJ), rev-vdW-DF2, RPBE and ωB97M-V are such single points on r²SCAN+rVV10's structures, and not those methods' own minima or saddles. RPBE has no dispersion term, so can put a state that dispersion binds, as it does a large adsorbed molecule, far too high.", "search": "Paths were searched with the potential PET-MAD (PET-MAD-S 1.6, learned from r²SCAN without spin), with D3(BJ) added. From 1 choice of reacting atoms it relaxed 112 poses with the bonds half made, tried to climb from 16 of them to saddles, and drove the bonds from 10 other starts, and found 8 paths, repeats included. 3 of the lowest paths were then tried in DFT. The record gives one that runs downhill from the gas if there is one, and otherwise the lowest, preferring those without side reactions. Each saddle has a negative curvature in DFT, and was followed down on both sides. A lower path, or another reaction altogether, may exist. Any barrier between the gas and the path's start wasn't searched for in DFT.", "zero_point_terms": "They are harmonic, from the vibrations of 11 atoms at and around the reacting bonds, with all the others held. Each is for r²SCAN+rVV10's own states, and needn't suit a method whose value is between others.", "warnings": "The optimiser's points go through the program's interface for dynamics, which can warn of a trajectory's energy whenever the search jumps to an unrelated structure. A real change of electronic state at a given structure shows against its single point, and is then listed as a doubt."}, "known_errors": ["This sort of step hasn't been checked against measurements. Where 17 of our saddles' energies from the gas were set against experiments, mostly for small molecules on silicon and metals, r²SCAN+rVV10 was off by 0.38 eV on average (70% of their mean size), and too low in 16. On the same structures the error was 0.30 eV (55%) in rev-vdW-DF2, 0.28 eV (51%) in RPBE.", "In 94 random steps of this kind, a second search with two to four times the tries found a path more than 0.1 eV lower, or one with no barrier, in 6, where barriers averaged 1.0 eV. Six slower ones hadn't ended, and neither search can find a mechanism that wasn't among its routes.", "On our structures, mostly of non-metals, VASP's single points repeated 133 of r²SCAN+rVV10's barriers to 0.008 eV on average (1% of their mean size), and 159 reaction energies to 0.012 eV (1%). A finer k-mesh moved such values by under 0.01 eV on average (under 1%), and by 0.17 eV at most.", "Energies are electronic ones, extrapolated to no smearing, with no zero-point, thermal or entropy terms and no spin–orbit coupling. They hold for this slab and coverage, and the slab's size wasn't varied for this case."], "doubts": ["Some of these results are doubtful; see the notes after them."], "reacting_bonds": {"site_and_mechanism": "the Ga atom enters the Ge–H bond", "bonds_to_form": ["Ga161–Ge11", "Ga161–H159"], "bonds_to_break": ["Ge11–H159"]}, "outcome": "One saddle was found on the path.", "values": [{"quantity": "barrier", "definition": "The energy of the saddle less that of the adsorbed complex. The path itself starts 0.14 eV above the latter, and no barrier between those two was calculated.", "eV": null}, {"quantity": "saddle's energy from the gas", "definition": "The energy of the saddle less that of the reactants apart. It's negative where the saddle lies below the gas's level.", "eV": null}, {"quantity": "reverse barrier", "definition": "The energy of the saddle less that of the path's end.", "eV": null}, {"quantity": "adsorption energy", "definition": "The energy of the adsorbed complex less that of the reactants apart. It's negative where the gas binds, before it reacts. Only places near the reacting sites were searched.", "eV": {"r²SCAN+rVV10": -0.6, "HSE06-D3(BJ)": -0.72, "rev-vdW-DF2": -0.53, "RPBE": -0.01, "ωB97M-V": -0.28}, "agreement": "The slab's 4 methods with dispersion agree on the sign, and span 0.44 eV, or 73% of r²SCAN+rVV10's value.", "zero_point_term_to_add_eV": {"r²SCAN+rVV10": 0.04}}, {"quantity": "reaction energy", "definition": "The energy of the path's end less that of the reactants apart. It's negative where the step releases energy. The product is the minimum in which this path ends, and may not be the lowest.", "eV": {"r²SCAN+rVV10": -1.52, "HSE06-D3(BJ)": -1.49, "rev-vdW-DF2": -1.21, "RPBE": -0.82, "ωB97M-V": -1.25}, "agreement": "The slab's 4 methods with dispersion agree on the sign, and span 0.31 eV, or 20% of r²SCAN+rVV10's value. RPBE, without dispersion, has the same sign as r²SCAN+rVV10.", "zero_point_term_to_add_eV": {"r²SCAN+rVV10": 0.06}}], "notes": ["No rate is given, since the barrier or the vibrations that were calculated don't support one.", "HSE06-D3(BJ)'s values are less sure, since the program warned of the adsorbed complex (dispersion reference change)."], "states": {"about": "All of these are r²SCAN+rVV10's, unless a key names another method. An atom's number is its place in the cell, and a bonded neighbour is any atom within about 1.3 times the sum of the covalent radii, which at a saddle can be a mere contact. Energies count from the surface before the step, with any arriving gas far away. An imaginary wavenumber is from DFT's curvature along a direction that the optimiser's model gave, so its size is a lower limit. Stiff vibrations are the harmonic ones above 1300 cm⁻¹, of the atoms around the reacting bonds alone. Bader's charges are left out where their basins were doubtful, and on a slab with covalent bonds between like atoms, where their signs can mislead. Löwdin's are on another scale, and are too positive by the electrons that their orbitals miss, as their mean shows. A slab's gap and edges are those of the whole thin slab at its k-points, surface states and underside included, so they aren't the material's own. Those points omit Γ, so they can overstate even the slab's gap, and serve only to compare states. Where a molecule has no bound empty level, its LUMO is a state of its box. The dipole is the whole cell's, and is positive where its positive end is on top.", "in_order": [{"state": "the surface before the step", "is": "a minimum", "lengths_Å": {"Ge11–H159": 1.54}, "stiff_vibrations_per_cm": [2048, 2054], "bonded_neighbours_Å": {"Ge11": "H159 1.54, Ge23 2.45, Ge27 2.45, Ge12 2.50", "H159": "Ge11 1.54"}, "loewdin_charges_e": {"Ge11": 0.1, "H159": -0.02, "mean of all atoms": 0.03}, "gap_eV": {"r²SCAN+rVV10": 1.78, "HSE06-D3(BJ)": 2.17}, "band_edges_from_the_vacuum_eV": {"r²SCAN+rVV10": {"highest_filled": -5.12, "lowest_empty": -3.34}, "HSE06-D3(BJ)": {"highest_filled": -5.29, "lowest_empty": -3.12}}, "dipole_e_Å": 0.2}, {"state": "the arriving gas", "is": "a molecule of GaCH₃", "stiff_vibrations_per_cm": [1423, 1423, 2990, 3071, 3072], "bonded_neighbours_Å": {"Ga161": "C162 2.02"}, "loewdin_charges_e": {"Ga161": 0.39, "mean of all atoms": 0.03}, "homo_lumo_gap_eV": {"r²SCAN+rVV10": 3.1, "HSE06-D3(BJ)": 3.63}}, {"state": "the adsorbed complex", "is": "a minimum off the path, the lowest that was found with the gas whole, which may lie at another site", "energy_eV": -0.6, "lengths_Å": {"Ga161–Ge27": 2.96, "Ga161–Ge26": 3.02}, "stiff_vibrations_per_cm": [1428, 1429, 2005, 2050, 3007, 3100, 3106], "bonded_neighbours_Å": {"Ge26": "Ge10 2.45, Ge14 2.46, Ge42 2.48, Ge41 2.50, Ga161 3.02", "Ge27": "Ge11 2.45, Ge15 2.46, Ge42 2.48, Ge43 2.50, Ga161 2.96", "Ga161": "C162 2.00, Ge27 2.96, Ge26 3.02"}, "loewdin_charges_e": {"Ge26": 0.01, "Ge27": 0.0, "Ga161": 0.39, "mean of all atoms": 0.03}, "gap_eV": {"r²SCAN+rVV10": 1.34, "HSE06-D3(BJ)": 1.7}, "dipole_e_Å": 0.28, "other_bonds_since_the_reactants": "Ge26–Ga161 and Ge27–Ga161 formed"}, {"state": "the path's start", "is": "a minimum", "energy_eV": -0.46, "lengths_Å": {"Ga161–Ge11": 3.07, "Ga161–H159": 2.46, "Ge11–H159": 1.55}, "other_bonds_since_the_reactants": "Ge12–Ga161 formed"}, {"state": "the saddle", "is": "a saddle", "energy_eV": -0.02, "lengths_Å": {"Ga161–Ge11": 2.96, "Ga161–H159": 1.64, "Ge11–H159": 1.96}, "angles_deg": {"H159–Ge11–Ga161": 31, "Ge11–H159–Ga161": 111}, "imaginary_wavenumber_per_cm": 484, "stiff_vibrations_per_cm": [1435, 1446, 1510, 1568, 3042, 3123, 3134], "bonded_neighbours_Å": {"Ge11": "H159 1.96, Ge27 2.46, Ge23 2.49, Ge12 2.50, Ga161 2.96", "H159": "Ga161 1.64, Ge11 1.96", "Ga161": "H159 1.64, H160 1.92, C162 1.98, Ge11 2.96, Ge12 3.00"}, "loewdin_charges_e": {"Ge11": 0.0, "H159": -0.03, "Ga161": 0.34, "mean of all atoms": 0.03}, "gap_eV": {"r²SCAN+rVV10": 1.41, "HSE06-D3(BJ)": 1.73}, "dipole_e_Å": 0.33, "other_bonds_since_the_reactants": "Ge12–Ga161 and H160–Ga161 formed"}, {"state": "the path's end", "is": "a minimum", "energy_eV": -1.52, "lengths_Å": {"Ga161–Ge11": 2.4, "Ga161–H159": 1.55, "Ge11–H159": 3.37}, "stiff_vibrations_per_cm": [1443, 1446, 1945, 1960, 3035, 3107, 3131], "bonded_neighbours_Å": {"Ge11": "Ga161 2.40, Ge23 2.45, Ge27 2.45, Ge12 2.55", "H159": "Ga161 1.55", "Ga161": "H159 1.55, C162 1.95, Ge11 2.40"}, "loewdin_charges_e": {"Ge11": -0.07, "H159": -0.1, "Ga161": 0.51, "mean of all atoms": 0.03}, "gap_eV": {"r²SCAN+rVV10": 1.79, "HSE06-D3(BJ)": 2.18}, "dipole_e_Å": 0.3}]}, "structures": {"about": "Positions in Å of the reacting groups and the atoms that hold them, with the vacuum along +z. The slab is periodic in its plane, so two bonded atoms may be printed a cell apart. The minima and saddles are r²SCAN+rVV10's.", "the path's start": "Ge11 8.75 8.00 15.31; Ge12 11.25 8.00 15.31; Ge23 8.11 5.98 14.06; Ge27 8.12 10.02 14.09; H159 8.21 7.94 16.76; H160 11.79 7.94 16.77; Ga161 9.99 9.27 17.80; C162 9.97 7.76 19.15; H163 10.84 7.84 19.80; H164 9.07 7.85 19.77; H165 9.97 6.77 18.69", "the saddle": "Ge11 8.66 8.02 15.46; Ge12 11.14 8.02 15.20; Ge23 8.11 6.01 14.11; Ge27 8.13 9.99 14.08; H159 8.95 8.95 17.16; H160 11.59 8.21 16.77; Ga161 10.14 8.23 18.02; C162 10.09 6.32 18.57; H163 10.76 6.19 19.42; H164 9.08 6.06 18.87; H165 10.41 5.65 17.77", "the path's end": "Ge11 8.66 8.00 15.39; Ge12 11.20 8.01 15.29; Ge23 8.12 6.00 14.07; Ge27 8.12 10.00 14.07; H159 9.26 9.49 18.35; H160 11.74 8.01 16.75; Ga161 9.09 8.07 17.75; C162 9.41 6.41 18.73; H163 10.16 6.57 19.51; H164 8.48 6.10 19.21; H165 9.74 5.61 18.08"}, "notes_on_the_results": {"doubts": ["Another proposed path, which might be lower, came to nothing in DFT. The path has a hump, at which no saddle was found."]}, "run_times": ["relaxations with the learned potential PET-MAD and D3(BJ) (160 atoms): 31 s on 8 vCPUs (AMD EPYC).", "search for the step's paths with the learned potential PET-MAD and D3(BJ) (165 atoms): 3,786 s on 16 vCPUs (AMD EPYC).", "r²SCAN+rVV10 relaxation in our DFT code, with the learned potential PET-MAD choosing the steps, 4 runs (160 to 165 atoms): 102 to 572 s each on 16 vCPUs (AMD EPYC, Intel Xeon).", "r²SCAN+rVV10 single point in our DFT code, with a search for lower electronic states, 7 runs (160 to 165 atoms): 247 to 1,610 s each on 16 vCPUs (AMD EPYC, Intel Xeon).", "r²SCAN+rVV10 relaxation of a molecule in our DFT code, with the learned potential PET-MAD choosing the steps (5 atoms): 16 s on 8 vCPUs (AMD EPYC).", "r²SCAN+rVV10 single point of a molecule in our DFT code, with a search for lower electronic states (5 atoms): 24 s on 8 vCPUs (AMD EPYC).", "r²SCAN+rVV10 search for saddles and their ends in our DFT code, with the learned potential PET-MAD choosing the steps (165 atoms): 18,555 s on 16 vCPUs (Intel Xeon).", "rev-vdW-DF2 single point of a molecule in our DFT code, with a search for lower electronic states (5 atoms): 12 s on 8 vCPUs (AMD EPYC).", "RPBE single point of a molecule in our DFT code, with a search for lower electronic states (5 atoms): 10 s on 8 vCPUs (AMD EPYC).", "HSE06-D3(BJ) single point of a molecule in our DFT code, with a search for lower electronic states (5 atoms): 21 s on 8 vCPUs (AMD EPYC).", "ωB97M-V single point of a molecule in our DFT code, with a search for lower electronic states (5 atoms): 65 s on 8 vCPUs (AMD EPYC).", "rev-vdW-DF2 single point in our DFT code, with a search for lower electronic states (160 atoms): 142 s on 16 vCPUs (AMD EPYC).", "RPBE single point in our DFT code, with a search for lower electronic states (160 atoms): 141 s on 16 vCPUs (AMD EPYC).", "HSE06-D3(BJ) single point in our DFT code, with a search for lower electronic states (160 atoms): 40 s on one H200.", "ωB97M-V single point in our DFT code, with a search for lower electronic states (160 atoms): 113 s on one H200.", "rev-vdW-DF2 single points on 3 structures in our DFT code, with a search for lower electronic states (165 atoms): 1,267 s on 16 vCPUs (Intel Xeon).", "RPBE single points on 3 structures in our DFT code, with a search for lower electronic states (165 atoms): 534 s on 16 vCPUs (AMD EPYC).", "HSE06-D3(BJ) single points on 3 structures in our DFT code, with a search for lower electronic states (165 atoms): 135 s on one H100.", "ωB97M-V single points on 3 structures in our DFT code, with a search for lower electronic states (165 atoms): 412 s on one H100.", "r²SCAN+rVV10 force constants by finite differences in our DFT code, 4 runs (160 to 165 atoms): 910 to 6,196 s each on 16 vCPUs (AMD EPYC, Intel Xeon).", "r²SCAN+rVV10 force constants by finite differences in our DFT code (5 atoms): 164 s on 8 vCPUs (AMD EPYC 9755)."]}